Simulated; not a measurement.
{"series": "on β-Si₃N₄(0001) with 6.0 NH₂ and 6.0 NH per nm²: first AlMe₃ monomer binds at N–H and loses Me as CH₄; then NH₃ replaces the grafted group's Me with NH₂, releasing CH₄ (twice); and in this step TiL₄ binds at the grafted group's N–H and loses L as HL", "what_changes": "the ligand L", "about": "These values are gathered from the members' own records, and the series may have further members that aren't given here. A pair of members is compared in the methods that have both. The methods disagree on it if two put it in opposite orders, each by more than any stated margin, and it's otherwise too close to tell if one is within that margin. Signs are counted likewise. A percentage is null where the mean size is within the margin. Agreement between methods doesn't show that they're right.", "quantities": [{"quantity": "the barrier from the lowest earlier minimum on the surface to the saddle, in eV", "methods_and_checks": ["Plane-wave PAW DFT on slabs in VASP 6.6.1, with no zero-point terms. A learned potential proposed the structures, r²SCAN+rVV10 converged them, and any other method is a single point on those. This sort of step missed our check against measurements. Against 4 measured apparent activation energies, of silanes with silica's OH and of water with Al–CH₃, with zero-point terms added, r²SCAN+rVV10 was off by 0.27 eV on average (31% of their mean size), and too low in 2. On the same structures the error was 0.26 eV (30%) in HSE06-D3(BJ), 0.28 eV (33%) in rev-vdW-DF2, 0.48 eV (56%) in RPBE. Of 5 differences over 0.3 eV between those cases, r²SCAN+rVV10 had the right sign in 3, and was off by 0.45 eV (55%) on average. One reference was measured in supercritical CO₂, and one is our slope through two measured rates. No barrier of a metal precursor, or on a nitride, was checked. As a rough test of energies, one molecule's ligand exchanges in r²SCAN+rVV10 released this share of a whole cycle's measured heat, which includes the film's condensation: 72% for Al₂O₃. These checks, and any counts of repeated searches, are from calculations in our DFT code, another code. On our DFT code's structures for 81 cases, VASP's barriers and energies differed from that code's by a mean 0.016 eV in r²SCAN+rVV10 (1.4% of their mean size), by 0.009 eV or less in HSE06-D3(BJ) and RPBE (under 1%), and by 0.031 eV in rev-vdW-DF2 (3%). In the 38 quickest of 64 cases that were repeated whole, r²SCAN+rVV10's values differed by a median 0.013 eV (1%). But three of those searches ended with another path or site, and had values up to fourfold, or 1.5 eV, apart. RPBE has no dispersion term, so can put a state that dispersion binds, as it does a large adsorbed molecule, far too high. The methods' agreement is therefore also counted without it."], "members": [{"member": "Cl", "r²SCAN+rVV10": 1.14, "HSE06-D3(BJ)": 1.09, "rev-vdW-DF2": 1.13, "RPBE": 1.44}, {"member": "NMe₂", "note": "In such a lowest product the bridging N usually keeps both its H atoms, and the graft can gain a further bond to the surface, which the value includes.", "r²SCAN+rVV10": 0.66, "HSE06-D3(BJ)": 0.68, "rev-vdW-DF2": 0.63, "RPBE": 0.9}], "agreement": {"margin": 0.03, "all methods but RPBE": {"on_each_member's_sign": {"agree": 2, "disagree": 0}, "on_each_pair's_order": {"agree": 1, "disagree": 0}}, "all methods": {"on_each_member's_sign": {"agree": 2, "disagree": 0}, "on_each_pair's_order": {"agree": 1, "disagree": 0}}, "HSE06-D3(BJ) against r²SCAN+rVV10": {"on_each_member's_sign": {"agree": 2, "disagree": 0}, "on_each_pair's_order": {"agree": 1, "disagree": 0}, "mean_difference": -0.015, "mean_absolute_difference_as_percent_of_the_mean_size": 3.9, "mean_absolute_difference_in_changes_between_members_as_percent_of_their_mean_size": 14.6}, "rev-vdW-DF2 against r²SCAN+rVV10": {"on_each_member's_sign": {"agree": 2, "disagree": 0}, "on_each_pair's_order": {"agree": 1, "disagree": 0}, "mean_difference": -0.02, "mean_absolute_difference_as_percent_of_the_mean_size": 2.2, "mean_absolute_difference_in_changes_between_members_as_percent_of_their_mean_size": 4.2}, "RPBE against r²SCAN+rVV10": {"on_each_member's_sign": {"agree": 2, "disagree": 0}, "on_each_pair's_order": {"agree": 1, "disagree": 0}, "mean_difference": 0.27, "mean_absolute_difference_as_percent_of_the_mean_size": 30.0, "mean_absolute_difference_in_changes_between_members_as_percent_of_their_mean_size": 12.5}}}, {"quantity": "the largest rise on the whole way from the reactants to the products, any desorption included, in eV", "methods_and_checks": ["Plane-wave PAW DFT on slabs in VASP 6.6.1, with no zero-point terms. A learned potential proposed the structures, r²SCAN+rVV10 converged them, and any other method is a single point on those. This sort of step missed our check against measurements. Against 4 measured apparent activation energies, of silanes with silica's OH and of water with Al–CH₃, with zero-point terms added, r²SCAN+rVV10 was off by 0.27 eV on average (31% of their mean size), and too low in 2. On the same structures the error was 0.26 eV (30%) in HSE06-D3(BJ), 0.28 eV (33%) in rev-vdW-DF2, 0.48 eV (56%) in RPBE. Of 5 differences over 0.3 eV between those cases, r²SCAN+rVV10 had the right sign in 3, and was off by 0.45 eV (55%) on average. One reference was measured in supercritical CO₂, and one is our slope through two measured rates. No barrier of a metal precursor, or on a nitride, was checked. As a rough test of energies, one molecule's ligand exchanges in r²SCAN+rVV10 released this share of a whole cycle's measured heat, which includes the film's condensation: 72% for Al₂O₃. These checks, and any counts of repeated searches, are from calculations in our DFT code, another code. On our DFT code's structures for 81 cases, VASP's barriers and energies differed from that code's by a mean 0.016 eV in r²SCAN+rVV10 (1.4% of their mean size), by 0.009 eV or less in HSE06-D3(BJ) and RPBE (under 1%), and by 0.031 eV in rev-vdW-DF2 (3%). In the 38 quickest of 64 cases that were repeated whole, r²SCAN+rVV10's values differed by a median 0.013 eV (1%). But three of those searches ended with another path or site, and had values up to fourfold, or 1.5 eV, apart. RPBE has no dispersion term, so can put a state that dispersion binds, as it does a large adsorbed molecule, far too high. The methods' agreement is therefore also counted without it."], "members": [{"member": "Cl", "r²SCAN+rVV10": 1.27, "HSE06-D3(BJ)": 1.16, "rev-vdW-DF2": 1.17, "RPBE": 1.44}, {"member": "NMe₂", "note": "In such a lowest product the bridging N usually keeps both its H atoms, and the graft can gain a further bond to the surface, which the value includes.", "r²SCAN+rVV10": 0.66, "HSE06-D3(BJ)": 0.68, "rev-vdW-DF2": 0.63, "RPBE": 1.87}], "agreement": {"margin": 0.03, "all methods but RPBE": {"on_each_member's_sign": {"agree": 2, "disagree": 0}, "on_each_pair's_order": {"agree": 1, "disagree": 0}}, "all methods": {"on_each_member's_sign": {"agree": 2, "disagree": 0}, "on_each_pair's_order": {"agree": 0, "disagree": 1}}, "HSE06-D3(BJ) against r²SCAN+rVV10": {"on_each_member's_sign": {"agree": 2, "disagree": 0}, "on_each_pair's_order": {"agree": 1, "disagree": 0}, "mean_difference": -0.045, "mean_absolute_difference_as_percent_of_the_mean_size": 6.7, "mean_absolute_difference_in_changes_between_members_as_percent_of_their_mean_size": 21.3}, "rev-vdW-DF2 against r²SCAN+rVV10": {"on_each_member's_sign": {"agree": 2, "disagree": 0}, "on_each_pair's_order": {"agree": 1, "disagree": 0}, "mean_difference": -0.065, "mean_absolute_difference_as_percent_of_the_mean_size": 6.7, "mean_absolute_difference_in_changes_between_members_as_percent_of_their_mean_size": 11.5}, "RPBE against r²SCAN+rVV10": {"on_each_member's_sign": {"agree": 2, "disagree": 0}, "on_each_pair's_order": {"agree": 0, "disagree": 1}, "mean_difference": 0.69, "mean_absolute_difference_as_percent_of_the_mean_size": 71.5, "mean_absolute_difference_in_changes_between_members_as_percent_of_their_mean_size": 170.5}}}, {"quantity": "the saddle's energy from the gas, in eV", "methods_and_checks": ["Plane-wave PAW DFT on slabs in VASP 6.6.1, with no zero-point terms. A learned potential proposed the structures, r²SCAN+rVV10 converged them, and any other method is a single point on those. This sort of step missed our check against measurements. Against 4 measured apparent activation energies, of silanes with silica's OH and of water with Al–CH₃, with zero-point terms added, r²SCAN+rVV10 was off by 0.27 eV on average (31% of their mean size), and too low in 2. On the same structures the error was 0.26 eV (30%) in HSE06-D3(BJ), 0.28 eV (33%) in rev-vdW-DF2, 0.48 eV (56%) in RPBE. Of 5 differences over 0.3 eV between those cases, r²SCAN+rVV10 had the right sign in 3, and was off by 0.45 eV (55%) on average. One reference was measured in supercritical CO₂, and one is our slope through two measured rates. No barrier of a metal precursor, or on a nitride, was checked. As a rough test of energies, one molecule's ligand exchanges in r²SCAN+rVV10 released this share of a whole cycle's measured heat, which includes the film's condensation: 72% for Al₂O₃. These checks, and any counts of repeated searches, are from calculations in our DFT code, another code. On our DFT code's structures for 81 cases, VASP's barriers and energies differed from that code's by a mean 0.016 eV in r²SCAN+rVV10 (1.4% of their mean size), by 0.009 eV or less in HSE06-D3(BJ) and RPBE (under 1%), and by 0.031 eV in rev-vdW-DF2 (3%). In the 38 quickest of 64 cases that were repeated whole, r²SCAN+rVV10's values differed by a median 0.013 eV (1%). But three of those searches ended with another path or site, and had values up to fourfold, or 1.5 eV, apart. RPBE has no dispersion term, so can put a state that dispersion binds, as it does a large adsorbed molecule, far too high. The methods' agreement is therefore also counted without it."], "members": [{"member": "Cl", "r²SCAN+rVV10": -0.98, "HSE06-D3(BJ)": -1.2, "rev-vdW-DF2": -0.78, "RPBE": 0.56}, {"member": "NMe₂", "note": "In such a lowest product the bridging N usually keeps both its H atoms, and the graft can gain a further bond to the surface, which the value includes.", "r²SCAN+rVV10": -0.23, "HSE06-D3(BJ)": -0.18, "rev-vdW-DF2": -0.06, "RPBE": 1.87}], "agreement": {"margin": 0.03, "all methods but RPBE": {"on_each_member's_sign": {"agree": 2, "disagree": 0}, "on_each_pair's_order": {"agree": 1, "disagree": 0}}, "all methods": {"on_each_member's_sign": {"agree": 0, "disagree": 2}, "on_each_pair's_order": {"agree": 1, "disagree": 0}}, "HSE06-D3(BJ) against r²SCAN+rVV10": {"on_each_member's_sign": {"agree": 2, "disagree": 0}, "on_each_pair's_order": {"agree": 1, "disagree": 0}, "mean_difference": -0.085, "mean_absolute_difference_as_percent_of_the_mean_size": 22.3, "mean_absolute_difference_in_changes_between_members_as_percent_of_their_mean_size": 36.0}, "rev-vdW-DF2 against r²SCAN+rVV10": {"on_each_member's_sign": {"agree": 2, "disagree": 0}, "on_each_pair's_order": {"agree": 1, "disagree": 0}, "mean_difference": 0.185, "mean_absolute_difference_as_percent_of_the_mean_size": 30.6, "mean_absolute_difference_in_changes_between_members_as_percent_of_their_mean_size": 4.0}, "RPBE against r²SCAN+rVV10": {"on_each_member's_sign": {"agree": 0, "disagree": 2}, "on_each_pair's_order": {"agree": 1, "disagree": 0}, "mean_difference": 1.82, "mean_absolute_difference_as_percent_of_the_mean_size": 300.8, "mean_absolute_difference_in_changes_between_members_as_percent_of_their_mean_size": 74.7}}}, {"quantity": "the adsorption energy, in eV", "methods_and_checks": ["Plane-wave PAW DFT on slabs in VASP 6.6.1, with no zero-point terms. A learned potential proposed the structures, r²SCAN+rVV10 converged them, and any other method is a single point on those. This sort of step missed our check against measurements. Against 4 measured apparent activation energies, of silanes with silica's OH and of water with Al–CH₃, with zero-point terms added, r²SCAN+rVV10 was off by 0.27 eV on average (31% of their mean size), and too low in 2. On the same structures the error was 0.26 eV (30%) in HSE06-D3(BJ), 0.28 eV (33%) in rev-vdW-DF2, 0.48 eV (56%) in RPBE. Of 5 differences over 0.3 eV between those cases, r²SCAN+rVV10 had the right sign in 3, and was off by 0.45 eV (55%) on average. One reference was measured in supercritical CO₂, and one is our slope through two measured rates. No barrier of a metal precursor, or on a nitride, was checked. As a rough test of energies, one molecule's ligand exchanges in r²SCAN+rVV10 released this share of a whole cycle's measured heat, which includes the film's condensation: 72% for Al₂O₃. These checks, and any counts of repeated searches, are from calculations in our DFT code, another code. On our DFT code's structures for 81 cases, VASP's barriers and energies differed from that code's by a mean 0.016 eV in r²SCAN+rVV10 (1.4% of their mean size), by 0.009 eV or less in HSE06-D3(BJ) and RPBE (under 1%), and by 0.031 eV in rev-vdW-DF2 (3%). In the 38 quickest of 64 cases that were repeated whole, r²SCAN+rVV10's values differed by a median 0.013 eV (1%). But three of those searches ended with another path or site, and had values up to fourfold, or 1.5 eV, apart. RPBE has no dispersion term, so can put a state that dispersion binds, as it does a large adsorbed molecule, far too high. The methods' agreement is therefore also counted without it."], "members": [{"member": "Cl", "r²SCAN+rVV10": -2.13, "HSE06-D3(BJ)": -2.29, "rev-vdW-DF2": -1.91, "RPBE": -0.88}, {"member": "NMe₂", "note": "In such a lowest product the bridging N usually keeps both its H atoms, and the graft can gain a further bond to the surface, which the value includes.", "r²SCAN+rVV10": -0.89, "HSE06-D3(BJ)": -0.86, "rev-vdW-DF2": -0.69, "RPBE": 0.97}], "agreement": {"margin": 0.03, "all methods but RPBE": {"on_each_member's_sign": {"agree": 2, "disagree": 0}, "on_each_pair's_order": {"agree": 1, "disagree": 0}}, "all methods": {"on_each_member's_sign": {"agree": 1, "disagree": 1}, "on_each_pair's_order": {"agree": 1, "disagree": 0}}, "HSE06-D3(BJ) against r²SCAN+rVV10": {"on_each_member's_sign": {"agree": 2, "disagree": 0}, "on_each_pair's_order": {"agree": 1, "disagree": 0}, "mean_difference": -0.065, "mean_absolute_difference_as_percent_of_the_mean_size": 6.3, "mean_absolute_difference_in_changes_between_members_as_percent_of_their_mean_size": 15.3}, "rev-vdW-DF2 against r²SCAN+rVV10": {"on_each_member's_sign": {"agree": 2, "disagree": 0}, "on_each_pair's_order": {"agree": 1, "disagree": 0}, "mean_difference": 0.21, "mean_absolute_difference_as_percent_of_the_mean_size": 13.9, "mean_absolute_difference_in_changes_between_members_as_percent_of_their_mean_size": 1.6}, "RPBE against r²SCAN+rVV10": {"on_each_member's_sign": {"agree": 1, "disagree": 1}, "on_each_pair's_order": {"agree": 1, "disagree": 0}, "mean_difference": 1.55, "mean_absolute_difference_as_percent_of_the_mean_size": 103.0, "mean_absolute_difference_in_changes_between_members_as_percent_of_their_mean_size": 49.2}}}, {"quantity": "the reaction energy, in eV", "methods_and_checks": ["Plane-wave PAW DFT on slabs in VASP 6.6.1, with no zero-point terms. A learned potential proposed the structures, r²SCAN+rVV10 converged them, and any other method is a single point on those. This sort of step missed our check against measurements. Against 4 measured apparent activation energies, of silanes with silica's OH and of water with Al–CH₃, with zero-point terms added, r²SCAN+rVV10 was off by 0.27 eV on average (31% of their mean size), and too low in 2. On the same structures the error was 0.26 eV (30%) in HSE06-D3(BJ), 0.28 eV (33%) in rev-vdW-DF2, 0.48 eV (56%) in RPBE. Of 5 differences over 0.3 eV between those cases, r²SCAN+rVV10 had the right sign in 3, and was off by 0.45 eV (55%) on average. One reference was measured in supercritical CO₂, and one is our slope through two measured rates. No barrier of a metal precursor, or on a nitride, was checked. As a rough test of energies, one molecule's ligand exchanges in r²SCAN+rVV10 released this share of a whole cycle's measured heat, which includes the film's condensation: 72% for Al₂O₃. These checks, and any counts of repeated searches, are from calculations in our DFT code, another code. On our DFT code's structures for 81 cases, VASP's barriers and energies differed from that code's by a mean 0.016 eV in r²SCAN+rVV10 (1.4% of their mean size), by 0.009 eV or less in HSE06-D3(BJ) and RPBE (under 1%), and by 0.031 eV in rev-vdW-DF2 (3%). In the 38 quickest of 64 cases that were repeated whole, r²SCAN+rVV10's values differed by a median 0.013 eV (1%). But three of those searches ended with another path or site, and had values up to fourfold, or 1.5 eV, apart. RPBE has no dispersion term, so can put a state that dispersion binds, as it does a large adsorbed molecule, far too high. The methods' agreement is therefore also counted without it."], "members": [{"member": "Cl", "r²SCAN+rVV10": -0.86, "HSE06-D3(BJ)": -1.13, "rev-vdW-DF2": -0.74, "RPBE": -0.13}, {"member": "NMe₂", "note": "In such a lowest product the bridging N usually keeps both its H atoms, and the graft can gain a further bond to the surface, which the value includes.", "r²SCAN+rVV10": -0.9, "HSE06-D3(BJ)": -1.01, "rev-vdW-DF2": -0.7, "RPBE": 0.04}], "agreement": {"margin": 0.03, "all methods but RPBE": {"on_each_member's_sign": {"agree": 2, "disagree": 0}, "on_each_pair's_order": {"agree": 0, "disagree": 1}}, "all methods": {"on_each_member's_sign": {"agree": 1, "disagree": 1}, "on_each_pair's_order": {"agree": 0, "disagree": 1}}, "HSE06-D3(BJ) against r²SCAN+rVV10": {"on_each_member's_sign": {"agree": 2, "disagree": 0}, "on_each_pair's_order": {"agree": 0, "disagree": 1}, "mean_difference": -0.19, "mean_absolute_difference_as_percent_of_the_mean_size": 21.6, "mean_absolute_difference_in_changes_between_members_as_percent_of_their_mean_size": 400.0}, "rev-vdW-DF2 against r²SCAN+rVV10": {"on_each_member's_sign": {"agree": 2, "disagree": 0}, "on_each_pair's_order": {"agree": 0, "disagree": 1}, "mean_difference": 0.16, "mean_absolute_difference_as_percent_of_the_mean_size": 18.2, "mean_absolute_difference_in_changes_between_members_as_percent_of_their_mean_size": 200.0}, "RPBE against r²SCAN+rVV10": {"on_each_member's_sign": {"agree": 1, "disagree": 1}, "on_each_pair's_order": {"agree": 0, "disagree": 1}, "mean_difference": 0.835, "mean_absolute_difference_as_percent_of_the_mean_size": 94.9, "mean_absolute_difference_in_changes_between_members_as_percent_of_their_mean_size": 525.0}}}]}